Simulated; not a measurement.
{"formula": "Zr2Se3", "space_group": "P-31c", "property": "band gap", "method": {"name": "HSE06, without phonons or spin–orbit coupling", "program": "dft", "known_error": "In our tests HSE06 closed several narrow gaps, of up to 0.3 eV, and an optical one of 0.75 eV. A zero can also be false where the real crystal has a lower symmetry."}, "notes": ["The calculation keeps the crystal's symmetry, so it could miss a gap that needs orbitals or charges to order, or atoms to pair.", "The remaining notes are on the crystal's structure and ground state.", "The crystal lies 23 meV per atom above another structure of this formula, one built by analogy with a form of Hf₂Se₃, in space group Cc."], "values": {"band_gap_eV": 0.0}, "structure": {"cell": {"a": 6.541, "c": 12.806}, "sites": [["Zr", "2b", 0, 0, 0], ["Zr", "2c", "1/3", "2/3", 0.25], ["Zr", "4f", "1/3", "2/3", 0.0025], ["Se", "12i", 0.0056, 0.3317, 0.6285]], "relaxed_in": "r²SCAN", "starting_structure": "a calculated one from the Open Quantum Materials Database"}, "ground_state": {"method": "r²SCAN", "program": "dft", "energy_above_hull_meV_per_atom": 23, "band_gap_eV": 0.0, "magnetic_order": "none"}, "run_times": {"this_property": ["HSE06 single point with band energies (20 atoms, 48 k-points, bands at 4 k-points): 1.8 min on 32 vCPUs (Intel Xeon)."]}}